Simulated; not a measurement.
{"formula": "ZrRhIr", "space_group": "P6_3/mmc", "property": "optical response and colour of a metal", "method": {"name": "r²SCAN", "program": "dft", "known_error": "In our tests on 21 metals, its reflectance near 633 nm missed the measured one by 4 percentage points in the median, but by 19 to 28 in copper, TiN and AuAl₂, and in an earlier test by 38 in VN."}, "notes": ["The spectrum is that of independent particles, without local fields or spin–orbit coupling. The free electrons' damping isn't calculated, but taken as 0.1 eV. The transitions between bands are smeared by 0.1 eV, and their lifetimes, which would smooth peaks and dips, are left out.", "A reflectance is a flat surface's at normal incidence, and the colour is that of its mirror reflection in daylight. They and ε are means over polarisations. The film is free-standing and has that mean ε, and the sunlight is AM1.5G. The sphere is far smaller than the wavelength, and a value for a range is a mean over photon energy.", "The lowest plasmon is taken as the first energy at which ε₁ rises through zero with an ε₂ under 2, or under 5 if that zero is sharp. The strongest peak of energy loss can lie far higher. Over 8 eV ε₁ often grazes zero, so the plasmon can be many eV wide, and another zero could have counted. Its energy hasn't been tested against measurement."], "values": {"unscreened_plasma_energy_of_free_electrons_eV": 4.43, "least_unscreened_plasma_energy_over_polarisations_eV": 3.76, "polarisation_of_plasmon_and_onset": "along c", "lowest_plasmon_eV": 10.21, "interband_onset_eV": null, "reflectance_percent": {"450 nm": 57, "550 nm": 52, "633 nm": 52, "650 nm": 52}, "permittivity_at_633_nm": {"ε1": 11, "ε2": 25}, "interband_ε2": {"0.5 eV": 43, "0.75 eV": 28, "1 eV": 22, "1.25 eV": 18, "1.5 eV": 20, "2 eV": 24, "3 eV": 20, "5 eV": 18}, "colour_CIELAB": {"L*": 78, "a*": -1, "b*": -3, "C*": 4}, "sunlight_absorbed_by_an_opaque_piece_percent": 44, "daylight_through_a_10_nm_film_percent": 16, "width_of_hyperbolic_range_eV": 0.0, "absorption_of_a_small_sphere_in_water_um2_per_um3": {"400 to 700 nm": 9.2, "700 to 1350 nm": 4.7}, "mean_interband_ε2_from_800_to_2500_nm": 24}, "structure": {"cell": {"a": 4.493, "c": 5.523}, "sites": [["Zr", "2c", "1/3", "2/3", 0.25], ["Rh", "2d", "1/3", "2/3", 0.75], ["Ir", "2a", 0, 0, 0]], "relaxed_in": "r²SCAN", "starting_structure": "a calculated one from the Alexandria database"}, "ground_state": {"method": "r²SCAN", "program": "dft", "energy_above_hull_meV_per_atom": 57, "magnetic_order": "none"}, "notes_on_the_results": {"notes": ["The free electrons' plasma energy is 4.43 eV (3.8 across c and 5.5 along c). The plasmon is given for light polarised along c, where the crystal conducts best. That polarisation's ε₁ first rises through zero at 1.47 eV, but with an ε₂ of 9.5 that is too damped to count as a plasmon. The lowest zero that is sharp, or has little loss, is the plasmon at 10.21 eV.", "Up to 8 eV, the mean ε₂ of the transitions between bands has local peaks of 31 at 2.5 eV and 5.7 at 7.3 eV. For light polarised along c, the ε₂ of the transitions between bands is already over 1 at 0.3 eV, the lowest energy that is looked at, so no onset is given. A clear window, in which it stays under 1 just above the plasmon, is looked for only where the plasmon lies under 5 eV.", "At 633 nm, by axis, ε is 10 + 29i across c and 11 + 17i along c. Depending on the polarisation, it reflects 56% across c and 45% along c, a contrast of 10 points by the unrounded values.", "Between 0.5 and 5 eV, a small sphere of it in water absorbs with its most prominent peak at 1.42 eV, where its cross-section for each volume is 7.2 μm² per μm³ and ε is −3.0 + 9.6i for the polarisation that absorbs most. By 5 eV that cross-section has risen further, to 30. The sphere's plasmon needs ε₁ near −3.5 and a small ε₂.", "From 0.71 eV to 1.46 eV, ε₁ is negative for one polarisation and positive for another, and that is the widest of several such stretches. But to count as hyperbolic it has to be larger in size than ε₂ in both, and no such range is 0.05 eV wide. Within that stretch it comes nearest at 1.22 eV, where ε is 20 + 20i across c and −17 + 16i along c."]}, "run_times": {"this_property": ["r²SCAN single point with independent-particle optics (6 atoms, 800 k-points, 107 bands, k·p interpolation between the k-points): 65 s on 4 vCPUs (Intel Xeon)."]}}